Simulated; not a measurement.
{"formula": "Ba4Ti3O10", "space_group": "I4/mmm", "property": "spin–orbit splittings at the band edges", "method": {"name": "r²SCAN with spin–orbit coupling", "program": "dft", "known_error": "In our tests on 11 semiconductors with no atom heavier than tellurium, r²SCAN's split-off energies were typically 5% under the measured ones (in Carrier and Wei, arXiv:cond-mat/0403409), while its gaps are usually too narrow, and its spin splittings have had only one test against measurement (Sakano et al., arXiv:1205.3005)."}, "notes": ["The bands, and so the gap, were made self-consistent with spin–orbit coupling, with no atom moved.", "The crystal has an inversion, which with time reversal keeps every level twofold, so no band's spins are split.", "Coordinates of k are in the reciprocal axes of the conventional cell.", "The remaining notes are on the crystal's structure and ground state.", "The gap in r²SCAN is typically 20 to 30% too narrow, by our tests."], "structure": {"cell": {"a": 4.002, "c": 29.332}, "sites": [["Ba", "4e", 0, 0, 0.2987], ["Ba", "4e", 0, 0, 0.4325], ["Ti", "2a", 0, 0, 0], ["Ti", "4e", 0, 0, 0.1373], ["O", "4c", 0, 0.5, 0], ["O", "4e", 0, 0, 0.0679], ["O", "4e", 0, 0, 0.2033], ["O", "8g", 0, 0.5, 0.1369]], "relaxed_in": "r²SCAN", "starting_structure": "a guess, made by putting other elements into another crystal's structure, and relaxing or resizing it with learned potentials"}, "values": {"r²SCAN_gap_without_the_coupling_eV": 2.15, "r²SCAN_gap_with_the_coupling_eV": 2.15, "valence_top_at": "near k = (0.5, 0.5, 0.17)", "conduction_bottom_at": "Γ", "valence_spin_splitting_meV": 0, "valence_spin_splitting_coefficient_α_eV_Å": 0, "conduction_spin_splitting_meV": 0, "conduction_spin_splitting_coefficient_α_eV_Å": 0}, "ground_state": {"method": "r²SCAN", "program": "dft", "energy_above_hull_meV_per_atom": 7, "magnetic_order": "none"}, "notes_on_the_results": {"notes": ["Without the coupling, neither edge is a threefold level that lies clear of the other bands, so no split-off energy is given."]}, "run_times": {"this_property": ["r²SCAN+SOC single point with band energies (17 atoms, 49 k-points, with a search for the band edges over many further k-points): 30 s on 16 vCPUs (AMD EPYC)."]}}